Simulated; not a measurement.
{"material": "NiAl(110) on V-ended V₃Si(111) (A15 structure)", "family": "metal films on silicides and a germanide", "design": {"metal": "NiAl(110)", "substrate": "V3Si(111):V"}, "interface": "NiAl(110) on V-ended V₃Si(111) (A15 structure)", "metal_structure": "caesium chloride", "model": "A clean film on a clean face, at 0 K. It is strained to a common cell with at least six of its atoms to a layer, and never to a smaller one or a multiple of that, even where the two lattices match, so it usually meets the face at many different sites. The work of adhesion is the work to part them, or twice the metal's surface energy if that is less. The contact angle follows from it by the Young–Dupré equation.", "method": "r²SCAN+rVV10 with PAW at 450 eV, in the DFT code. The learned potential PET-MAD searched for the face's reconstruction and the film's placing, and DFT relaxed the lowest that it found, with the ceramic's lower half held and the film's outer layers rigid. There is no dipole correction. Each material's crystal and surface energy, and an insulator's band edges, were calculated once beforehand, and aren't among this design's timed runs.", "check_against_measurements": {"summary": "No measurement of wetting was found for these crystals, so the values are unchecked. On insulating oxides and halides, the same method's changes were 0.73 J/m² off, against 0.84 for predicting none.", "properties": {}}, "warnings": ["This face's ending names its highest atoms, or an ionic crystal's highest cation, which needn't make up its whole outer plane.", "The film is perfectly ordered, and none of its elements is let gather at a face. Its contact angle is only formal."], "work_of_adhesion_J_per_m2": 3.37, "work_to_part_J_per_m2": 3.37, "work_to_part_before_sides_relax_J_per_m2": 4.38, "work_to_part_by_PET_MAD_J_per_m2": 2.93, "given_back_as_sides_relax_J_per_m2": {"film": 0.76, "ceramic": 0.25}, "contact_angle_degrees": 47, "metal_surface_energy_J_per_m2": 2.0, "ceramic_surface_energy_mean_of_both_faces_J_per_m2": 2.97, "first_layer_above_highest_ceramic_atom_angstrom": 1.81, "first_layer_to_nearest_ceramic_atom": {"Al–V": {"least_angstrom": 2.49, "mean_angstrom": 2.63, "film_atoms": 10, "film_atoms_near_the_least": 9, "near_means_within_angstrom": 0.35}, "Al–Si": {"least_angstrom": 2.77, "mean_angstrom": 3.64, "film_atoms": 10, "film_atoms_near_the_least": 3, "near_means_within_angstrom": 0.35}, "Ni–V": {"least_angstrom": 2.31, "mean_angstrom": 2.45, "film_atoms": 10, "film_atoms_near_the_least": 9, "near_means_within_angstrom": 0.35}, "Ni–Si": {"least_angstrom": 2.41, "mean_angstrom": 3.52, "film_atoms": 10, "film_atoms_near_the_least": 1, "near_means_within_angstrom": 0.35}}, "in_the_top_angstrom_of_a_cell_of_the_bare_face": "3 V and 1 Si", "area_angstrom2": 113.2, "film_principal_strains": [0.0508, -0.0665], "angle_as_laid_between_film_shortest_in_plane_bond_and_face_shortest_repeat_degrees": 21.8, "k_mesh": [4, 2, 1], "crystals": ["V₃Si is indexed in Pm-3n, with a = 4.668 Å, as DFT relaxed it. It started from the Crystallography Open Database's entry 2300555, which PET-MAD relaxed first.", "NiAl is indexed in Pm-3m, with a = 2.857 Å, as DFT relaxed it. It started from the Crystallography Open Database's entry 9008802, which PET-MAD relaxed first."], "structure_relaxed_by_PET_MAD": {"cell_angstrom": [[6.602, 0.0, 0.0], [3.301, 17.153, 0.0], [0.0, 0.0, 28.945]], "elements": ["V", "V", "V", "V", "V", "V", "V", "V", "V", "Si", "Si", "Si", "V", "V", "V", "V", "V", "V", "V", "V", "V", "Si", "Si", "Si", "V", "V", "V", "V", "V", "V", "V", "V", "V", "Si", "Si", "Si", "V", "V", "V", "V", "V", "V", "V", "V", "V", "Si", "Si", "Si", "V", "V", "V", "V", "V", "V", "V", "V", "V", "Si", "Si", "Si", "V", "V", "V", "V", "V", "V", "V", "V", "V", "Si", "Si", "Si", "V", "V", "V", "V", "V", "V", "V", "V", "V", "Si", "Si", "Si", "V", "V", "V", "V", "V", "V", "V", "V", "V", "Si", "Si", "Si", "Al", "Al", "Al", "Al", "Al", "Al", "Al", "Al", "Al", "Al", "Ni", "Ni", "Ni", "Ni", "Ni", "Ni", "Ni", "Ni", "Ni", "Ni", "Al", "Al", "Al", "Al", "Al", "Al", "Al", "Al", "Al", "Al", "Ni", "Ni", "Ni", "Ni", "Ni", "Ni", "Ni", "Ni", "Ni", "Ni", "Al", "Al", "Al", "Al", "Al", "Al", "Al", "Al", "Al", "Al", "Ni", "Ni", "Ni", "Ni", "Ni", "Ni", "Ni", "Ni", "Ni", "Ni", "Al", "Al", "Al", "Al", "Al", "Al", "Al", "Al", "Al", "Al", "Ni", "Ni", "Ni", "Ni", "Ni", "Ni", "Ni", "Ni", "Ni", "Ni"], "positions_angstrom": [[7.341, 13.772, 15.372], [0.552, 2.503, 15.3], [3.758, 7.927, 15.343], [5.135, 15.488, 15.351], [5.012, 4.327, 15.212], [8.256, 9.676, 15.377], [7.693, 16.37, 15.301], [7.599, 5.098, 15.279], [4.331, 10.676, 15.223], [3.367, 17.217, 14.76], [3.208, 5.724, 14.423], [6.631, 11.452, 14.642], [9.1, 14.676, 14.184], [2.394, 3.336, 13.983], [5.698, 8.97, 14.149], [4.958, 13.39, 14.234], [4.882, 1.979, 14.472], [1.598, 7.68, 14.049], [2.546, 11.825, 14.092], [2.591, 0.489, 14.272], [5.887, 6.291, 14.204], [6.637, 15.231, 13.366], [6.573, 3.841, 13.314], [3.268, 9.48, 13.344], [4.132, 15.716, 12.799], [4.127, 4.247, 12.676], [7.393, 9.985, 12.726], [4.98, 0.054, 12.832], [1.584, 5.746, 12.624], [4.938, 11.452, 12.769], [7.482, 12.861, 12.75], [0.866, 1.432, 12.796], [4.16, 7.154, 12.68], [3.324, 13.341, 12.094], [3.328, 1.871, 12.112], [6.584, 7.644, 12.045], [5.793, 16.687, 11.412], [5.774, 5.272, 11.352], [2.472, 10.977, 11.385], [8.282, 15.248, 11.401], [1.678, 3.776, 11.366], [4.955, 9.525, 11.377], [5.772, 13.824, 11.405], [5.769, 2.366, 11.388], [2.454, 8.094, 11.358], [0.006, -0.001, 10.744], [3.301, 5.718, 10.68], [6.595, 11.443, 10.714], [4.126, 11.912, 10.025], [4.126, 0.476, 10.025], [7.427, 6.194, 10.025], [8.253, 13.341, 10.025], [1.65, 1.906, 10.025], [4.952, 7.624, 10.025], [4.126, 14.771, 10.025], [4.126, 3.335, 10.025], [7.427, 9.053, 10.025], [6.602, 15.247, 9.377], [6.602, 3.812, 9.377], [3.301, 9.53, 9.377], [5.755, 12.909, 8.697], [5.755, 1.474, 8.697], [2.454, 7.191, 8.697], [5.001, 17.15, 8.696], [5.001, 5.715, 8.696], [8.302, 11.433, 8.696], [9.051, 15.682, 8.696], [2.449, 4.247, 8.696], [5.75, 9.965, 8.696], [3.301, 13.341, 8.047], [3.301, 1.906, 8.047], [6.602, 7.624, 8.047], [7.509, 13.819, 7.311], [0.906, 2.384, 7.311], [4.208, 8.101, 7.311], [4.912, 15.176, 7.311], [4.912, 3.741, 7.311], [8.213, 9.459, 7.311], [7.386, 16.746, 7.31], [7.386, 5.311, 7.31], [4.085, 11.029, 7.31], [6.602, 0.0, 6.842], [3.301, 5.718, 6.842], [6.602, 11.436, 6.842], [9.188, 14.87, 6.089], [2.586, 3.434, 6.089], [5.887, 9.152, 6.089], [4.981, 13.197, 6.089], [4.981, 1.762, 6.089], [1.68, 7.479, 6.089], [2.335, 11.959, 6.088], [2.335, 0.524, 6.088], [5.636, 6.241, 6.088], [6.601, 15.247, 5.5], [6.601, 3.812, 5.5], [3.3, 9.529, 5.5], [11.803, 13.821, 17.316], [9.8, 10.444, 17.487], [13.176, 22.557, 17.198], [11.24, 19.044, 17.612], [9.454, 15.237, 17.048], [14.298, 12.079, 17.346], [15.364, 25.982, 17.132], [10.988, 24.41, 16.871], [15.36, 20.33, 17.363], [13.541, 17.946, 17.162], [13.688, 15.265, 17.378], [11.998, 11.453, 17.315], [15.499, 23.229, 17.203], [12.867, 20.243, 16.268], [11.544, 16.572, 17.508], [9.817, 12.84, 16.22], [7.595, 9.617, 17.676], [13.135, 25.129, 17.625], [10.939, 21.495, 17.496], [9.292, 17.758, 16.97], [12.635, 15.629, 19.468], [10.668, 12.236, 19.322], [14.332, 24.118, 19.365], [12.32, 20.754, 19.369], [10.288, 17.329, 19.402], [8.362, 13.951, 19.322], [12.947, 10.53, 19.424], [11.991, 25.879, 19.531], [9.967, 22.538, 19.377], [14.612, 18.992, 19.466], [12.855, 13.037, 19.378], [10.867, 9.56, 19.466], [14.461, 21.587, 19.387], [12.476, 18.138, 19.46], [10.503, 14.772, 19.367], [8.553, 11.312, 19.491], [16.438, 25.05, 19.292], [12.144, 23.303, 19.358], [10.098, 19.99, 19.491], [14.779, 16.499, 19.303], [11.652, 13.895, 21.425], [9.672, 10.464, 21.425], [13.303, 22.472, 21.425], [11.322, 19.041, 21.425], [9.342, 15.61, 21.425], [13.963, 12.18, 21.425], [15.284, 25.902, 21.425], [10.992, 24.187, 21.425], [15.614, 20.756, 21.425], [13.633, 17.326, 21.425], [13.798, 14.753, 21.425], [11.817, 11.322, 21.425], [15.449, 23.329, 21.425], [13.468, 19.899, 21.425], [11.487, 16.468, 21.425], [9.507, 13.038, 21.425], [7.526, 9.607, 21.425], [13.138, 25.044, 21.425], [11.157, 21.614, 21.425], [9.176, 18.183, 21.425], [12.643, 15.61, 23.445], [10.662, 12.18, 23.445], [14.293, 24.187, 23.445], [12.313, 20.756, 23.445], [10.332, 17.326, 23.445], [8.351, 13.895, 23.445], [12.973, 10.465, 23.445], [11.982, 25.902, 23.445], [10.002, 22.472, 23.445], [14.623, 19.041, 23.445], [12.808, 13.037, 23.445], [10.827, 9.607, 23.445], [14.458, 21.614, 23.445], [12.478, 18.183, 23.445], [10.497, 14.753, 23.445], [8.516, 11.322, 23.445], [16.439, 25.044, 23.445], [12.148, 23.329, 23.445], [10.167, 19.899, 23.445], [14.788, 16.468, 23.445]]}, "structure_relaxed_by_DFT": {"cell_angstrom": [[6.602, 0.0, 0.0], [3.301, 17.153, 0.0], [0.0, 0.0, 28.945]], "elements": ["V", "V", "V", "V", "V", "V", "V", "V", "V", "Si", "Si", "Si", "V", "V", "V", "V", "V", "V", "V", "V", "V", "Si", "Si", "Si", "V", "V", "V", "V", "V", "V", "V", "V", "V", "Si", "Si", "Si", "V", "V", "V", "V", "V", "V", "V", "V", "V", "Si", "Si", "Si", "V", "V", "V", "V", "V", "V", "V", "V", "V", "Si", "Si", "Si", "V", "V", "V", "V", "V", "V", "V", "V", "V", "Si", "Si", "Si", "V", "V", "V", "V", "V", "V", "V", "V", "V", "Si", "Si", "Si", "V", "V", "V", "V", "V", "V", "V", "V", "V", "Si", "Si", "Si", "Al", "Al", "Al", "Al", "Al", "Al", "Al", "Al", "Al", "Al", "Ni", "Ni", "Ni", "Ni", "Ni", "Ni", "Ni", "Ni", "Ni", "Ni", "Al", "Al", "Al", "Al", "Al", "Al", "Al", "Al", "Al", "Al", "Ni", "Ni", "Ni", "Ni", "Ni", "Ni", "Ni", "Ni", "Ni", "Ni", "Al", "Al", "Al", "Al", "Al", "Al", "Al", "Al", "Al", "Al", "Ni", "Ni", "Ni", "Ni", "Ni", "Ni", "Ni", "Ni", "Ni", "Ni", "Al", "Al", "Al", "Al", "Al", "Al", "Al", "Al", "Al", "Al", "Ni", "Ni", "Ni", "Ni", "Ni", "Ni", "Ni", "Ni", "Ni", "Ni"], "positions_angstrom": [[7.35, 13.784, 15.355], [0.546, 2.484, 15.289], [3.686, 8.006, 15.374], [5.225, 15.561, 15.388], [4.997, 4.317, 15.184], [8.292, 9.738, 15.365], [7.703, 16.356, 15.258], [7.568, 5.048, 15.313], [4.386, 10.689, 15.227], [3.369, 17.204, 14.698], [3.188, 5.757, 14.437], [6.653, 11.467, 14.546], [9.111, 14.684, 14.151], [2.406, 3.346, 13.97], [5.722, 8.972, 14.154], [4.972, 13.41, 14.207], [4.882, 1.973, 14.504], [1.605, 7.7, 14.012], [2.546, 11.837, 14.067], [2.564, 0.447, 14.122], [5.861, 6.301, 14.213], [6.632, 15.223, 13.329], [6.582, 3.846, 13.304], [3.288, 9.499, 13.33], [4.161, 15.716, 12.764], [4.124, 4.267, 12.687], [7.423, 9.98, 12.686], [4.97, 0.032, 12.79], [1.583, 5.741, 12.62], [4.932, 11.45, 12.745], [7.483, 12.897, 12.702], [0.848, 1.46, 12.752], [4.145, 7.17, 12.674], [3.328, 13.347, 12.065], [3.328, 1.877, 12.074], [6.578, 7.643, 12.022], [5.777, 16.694, 11.403], [5.758, 5.273, 11.368], [2.461, 10.987, 11.393], [8.289, 15.251, 11.395], [1.684, 3.793, 11.382], [4.966, 9.531, 11.382], [5.77, 13.809, 11.402], [5.773, 2.357, 11.388], [2.456, 8.087, 11.37], [0.006, -0.001, 10.722], [3.298, 5.72, 10.678], [6.596, 11.441, 10.701], [4.126, 11.912, 10.025], [4.126, 0.476, 10.025], [7.427, 6.194, 10.025], [8.253, 13.341, 10.025], [1.65, 1.906, 10.025], [4.952, 7.624, 10.025], [4.126, 14.771, 10.025], [4.126, 3.335, 10.025], [7.427, 9.053, 10.025], [6.602, 15.247, 9.377], [6.602, 3.812, 9.377], [3.301, 9.53, 9.377], [5.755, 12.909, 8.697], [5.755, 1.474, 8.697], [2.454, 7.191, 8.697], [5.001, 17.15, 8.696], [5.001, 5.715, 8.696], [8.302, 11.433, 8.696], [9.051, 15.682, 8.696], [2.449, 4.247, 8.696], [5.75, 9.965, 8.696], [3.301, 13.341, 8.047], [3.301, 1.906, 8.047], [6.602, 7.624, 8.047], [7.509, 13.819, 7.311], [0.906, 2.384, 7.311], [4.208, 8.101, 7.311], [4.912, 15.176, 7.311], [4.912, 3.741, 7.311], [8.213, 9.459, 7.311], [7.386, 16.746, 7.31], [7.386, 5.311, 7.31], [4.085, 11.029, 7.31], [6.602, 0.0, 6.842], [3.301, 5.718, 6.842], [6.602, 11.436, 6.842], [9.188, 14.87, 6.089], [2.586, 3.434, 6.089], [5.887, 9.152, 6.089], [4.981, 13.197, 6.089], [4.981, 1.762, 6.089], [1.68, 7.479, 6.089], [2.335, 11.959, 6.088], [2.335, 0.524, 6.088], [5.636, 6.241, 6.088], [6.601, 15.247, 5.5], [6.601, 3.812, 5.5], [3.3, 9.529, 5.5], [11.827, 13.787, 17.277], [9.794, 10.385, 17.482], [13.154, 22.551, 17.187], [11.175, 19.006, 17.615], [9.442, 15.147, 16.988], [14.294, 12.056, 17.343], [15.312, 25.938, 17.182], [10.936, 24.442, 16.757], [15.331, 20.308, 17.34], [13.461, 17.931, 17.068], [13.673, 15.32, 17.364], [12.004, 11.398, 17.326], [15.512, 23.178, 17.179], [12.852, 20.236, 16.313], [11.474, 16.497, 17.558], [9.818, 12.705, 16.301], [7.564, 9.599, 17.639], [13.079, 25.064, 17.636], [10.914, 21.462, 17.504], [9.244, 17.698, 16.936], [12.627, 15.577, 19.467], [10.64, 12.23, 19.264], [14.321, 24.092, 19.343], [12.321, 20.701, 19.329], [10.261, 17.316, 19.414], [8.347, 13.921, 19.297], [12.929, 10.487, 19.417], [11.966, 25.855, 19.512], [9.951, 22.523, 19.36], [14.6, 18.944, 19.417], [12.848, 12.992, 19.375], [10.837, 9.538, 19.465], [14.447, 21.568, 19.368], [12.464, 18.082, 19.437], [10.478, 14.76, 19.33], [8.531, 11.27, 19.483], [16.428, 25.024, 19.288], [12.14, 23.25, 19.366], [10.073, 19.993, 19.493], [14.772, 16.461, 19.259], [11.637, 13.867, 21.405], [9.657, 10.437, 21.405], [13.288, 22.444, 21.405], [11.307, 19.013, 21.405], [9.327, 15.582, 21.405], [13.948, 12.152, 21.405], [15.269, 25.874, 21.405], [10.977, 24.159, 21.405], [15.599, 20.728, 21.405], [13.618, 17.298, 21.405], [13.783, 14.725, 21.405], [11.802, 11.294, 21.405], [15.434, 23.301, 21.405], [13.453, 19.871, 21.405], [11.472, 16.44, 21.405], [9.492, 13.01, 21.405], [7.511, 9.579, 21.405], [13.123, 25.017, 21.405], [11.142, 21.586, 21.405], [9.162, 18.155, 21.405], [12.628, 15.582, 23.425], [10.647, 12.152, 23.425], [14.278, 24.159, 23.425], [12.298, 20.728, 23.425], [10.317, 17.298, 23.425], [8.336, 13.867, 23.425], [12.958, 10.437, 23.425], [11.968, 25.874, 23.425], [9.987, 22.444, 23.425], [14.608, 19.013, 23.425], [12.793, 13.01, 23.425], [10.812, 9.579, 23.425], [14.443, 21.586, 23.425], [12.463, 18.155, 23.425], [10.482, 14.725, 23.425], [8.501, 11.294, 23.425], [16.424, 25.016, 23.425], [12.133, 23.301, 23.425], [10.152, 19.871, 23.425], [14.773, 16.44, 23.425]]}, "run_times": ["search of a film's placings with PET-MAD (176 atoms): 282 s on 16 vCPUs (AMD EPYC).", "r²SCAN+rVV10 relaxation of a slab, 5 runs (80 to 176 atoms): 49 to 3,158 s each on 16 vCPUs (AMD EPYC, Intel Xeon)."]}